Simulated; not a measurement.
{"formula": "CdTe", "space_group": "R-3m", "property": "refractive index and optical absorption", "method": {"name": "r²SCAN+rVV10 by independent particles, moved to HSE06's gap, without excitons, local fields, phonons or spin–orbit coupling", "program": "dft", "known_error": "In our tests on 54 crystals with direct gaps over 1.2 eV, it missed the refractive index measured below the gap by 3% on average, while Abbe numbers were about a quarter too high, and absorption near the edge was often only half the measured."}, "notes": ["Local fields would lower the index and the absorption most for light polarised perpendicular to its layers. In our tests on four layered semiconductors, that index less the one within the layers was 0.2 to 0.6 too high, so a large birefringence may be half the real one, and a small one many times too small or of the wrong sign. If p, d or f levels of Te form a band edge, spin–orbit coupling mixes them, which can brighten a weak or forbidden transition, though not one that parity forbids, and can shrink the spread between polarisations.", "The onsets share the error of HSE06's gap. In our tests on 150 semiconductors to which it gave 1 to 4 eV, HSE06 missed the measured gap by 0.3 eV on average, and was up to about 1 eV too narrow in ionic ones.", "Coordinates of k are in the reciprocal axes of the conventional cell.", "The remaining notes are on the crystal's structure and ground state.", "The gap in r²SCAN+rVV10 is typically 20 to 30% too narrow, by our tests.", "With spin–orbit coupling a gap in r²SCAN+rVV10 is usually too narrow, so it needn't be nearer the real one than the gap without."], "caution": "Some of these results are doubtful; see the notes after them.", "structure": {"cell": {"a": 4.608, "c": 24.044}, "sites": [["Cd", "6c", 0, 0, 0.2091], ["Te", "6c", 0, 0, 0.084]], "relaxed_in": "r²SCAN+rVV10", "starting_structure": "a calculated one from the Alexandria database"}, "values": {"refractive_index_at_long_wavelengths": 2.61, "electronic_permittivity": 6.81, "refractive_index_at_589_nm": 3.01, "refractive_index_at_589_nm_by_polarisation": {"across c": 3.03, "along c": 2.96}, "birefringence_at_long_wavelengths": 0.049, "birefringence_at_589_nm": 0.063, "abbe_number": null, "onset_of_direct_absorption_at_1_per_μm_eV": 2.27, "onset_above_band_gap_eV": 0.58, "onset_of_direct_absorption_at_10_per_μm_eV": 2.5, "direct_absorption_at_589_nm_per_μm": 0.36, "efficiency_of_an_ideal_solar_cell_0.5_μm_thick_by_direct_absorption_percent": 13.7}, "measured": ["Measured on CdTe (zincblende, F-43m): electronic permittivity 7.1 (300 K).", "Measured on CdTe (F-43m): electronic permittivity 7.13.", "Measured on CdTe (zincblende, F-43m): refractive index 2.75 (at 1400 nm, 300 K).", "Measured on CdTe (F-43m): refractive index 2.75 (below the absorption edge).", "Measured on CdTe (F-43m): refractive index 2.7 (at 3000 nm).", "Measured on CdTe (F-43m): refractive index 2.67 (infrared).", "Measured on CdTe (F-43m): refractive index 2.67 (below the gap).", "Measured on CdTe (F-43m): refractive index 2.8 (single crystal).", "Measured on CdTe (zincblende, F-43m): refractive index 2.6 (infrared).", "Measured on CdTe (F-43m): refractive index 2.6724 (at 10000 nm, 300 K)."], "ground_state": {"method": "r²SCAN+rVV10", "program": "dft", "energy_above_hull_meV_per_atom": 118, "magnetic_order": "none"}, "notes_on_the_results": {"notes": ["Every transition is moved up by 0.43 eV, which makes the least direct gap 1.78 eV, as in HSE06. The band gap in HSE06 is 1.69 eV, and without phonons nothing is absorbed between the two.", "The transition across r²SCAN+rVV10's least direct gap, at the zone-boundary point k = (0, 0, 1.5), is forbidden or nearly so: its Kane energy 2|p|²/m is under 0.01 eV. The first transition at that point whose mean Kane energy is 1 eV or more lies 0.70 eV higher.", "Direct absorption that is under 1 per μm, but can still matter in a thick piece, begins at the least direct gap of 1.78 eV.", "Some polarisation reaches 1 per μm at 2.11 eV, and at 2.32 eV all of them do, a spread of 0.21 eV. By axis, it is first reached at 2.32 eV across c and 2.11 eV along c.", "Up to 9 eV, the mean ε₂, smoothed by 0.1 eV, has peaks of 12 at 4.8 eV and 11 at 6.3 eV.", "Light of 589 nm lies above the direct gap, so the index there is the real part of a complex one, which we haven't tested and which can change fast with the wavelength. The mean index rises by 0.4161 from 656 to 486 nm, for an Abbe number of 4.8, which doesn't count, since the crystal absorbs at or near those wavelengths.", "Sunlight (AM1.5G) offers 22.8 mA/cm² above the band gap of 1.69 eV, of which a film 500 nm thick on a mirror, with no reflection at its front, absorbs 10.9 by direct transitions. With only the radiative loss of a perfect absorber with that gap, a film's efficiency would be 13.7%.", "Spin–orbit coupling, which is left out, narrows the least direct gap by 0.30 eV, and may move the onsets by as much. The absorption at 589 nm could then be much stronger. A solar cell's efficiency could be far from this one.", "The remaining notes are on the crystal's structure and ground state.", "The crystal lies 118 meV per atom above another structure of this formula, a measured one (COD 9008840) in space group F-43m."]}, "run_times": {"this_property": ["HSE06 single point with band energies (4 atoms, 108 k-points, bands at 1 k-point): 15 s on 16 vCPUs (Intel Xeon).", "r²SCAN+rVV10 single point with independent-particle optics, 2 runs (4 atoms, 108 k-points): 15 s (1 k-point for the optics, 8 empty bands) and 3.9 min (26 empty bands, k·p interpolation between the k-points) on 4 vCPUs (Intel Xeon).", "Together these used 21 vCPU-minutes."]}}